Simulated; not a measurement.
{"formula": "Tl3CaPu2Te6", "space_group": "C2/m", "property": "band gap", "method": {"name": "HSE06, without phonons or spin–orbit coupling", "program": "dft", "known_error": "In our tests HSE06 left no gap in two magnets that are measured to have one of about 1 eV or more."}, "notes": ["The calculation keeps the crystal's symmetry, so it could miss a gap that needs orbitals or charges to order, or atoms to pair.", "The remaining notes are on the crystal's structure and ground state.", "A partly filled 5f shell has several states in r²SCAN, and a calculation can end in one that is up to 0.1 eV per atom above the lowest, with another gap and another ranking of the magnetic orders. In our tests, r²SCAN's volumes for metals with moments on plutonium ran from 6% too small to 10% too large.", "The ground state's moments on plutonium are the spins alone, without the orbital moments that spin–orbit coupling brings. The real moments on plutonium, and their order, may be quite different, and in many such metals they vanish.", "DFT can miss strong correlation in the 5f bands of plutonium, so the real states at the Fermi level may be quite different.", "r²SCAN+rVV10 can give a metal moments that are too large, or that the real one lacks, and can choose the wrong order."], "caution": "The crystal's structure or ground state is in some doubt; see the notes after the results.", "values": {"band_gap_eV": 0.0}, "structure": {"cell": {"a": 7.8, "b": 13.427, "c": 8.412, "beta": 107.87}, "sites": [["Tl", "2a", 0, 0, 0], ["Tl", "4g", 0, 0.3359, 0], ["Ca", "2d", 0, 0.5, 0.5], ["Pu", "4h", 0, 0.1674, 0.5], ["Te", "4i", 0.2297, 0, 0.7157], ["Te", "8j", 0.2449, 0.3292, 0.7206]], "relaxed_in": "r²SCAN+rVV10", "starting_structure": "a calculated one from the Alexandria database"}, "ground_state": {"method": "r²SCAN+rVV10", "program": "dft", "energy_above_hull_meV_per_atom": 18, "band_gap_eV": 0.0, "band_gap_with_spin_orbit_eV": 0.0, "magnetic_order": "antiferromagnetic"}, "notes_on_the_results": {"notes": ["The remaining notes are on the crystal's structure and ground state.", "In its magnetic order, a distortion strains the crystal by up to 0.7%, which is averaged out in the structure that is given."]}, "run_times": {"this_property": ["HSE06 single point with band energies, 2 runs (24 atoms, 12 k-points, bands at 11 k-points, spin-polarised): 4.0 to 4.6 h each on 32 vCPUs (Intel Xeon).", "PBEsol+U single point, with its SCF unconverged (24 atoms, 4 k-points, spin-polarised): 3.5 min on 4 vCPUs (Intel Xeon).", "PBEsol+U single point, 3 runs (24 atoms, 4 k-points, spin-polarised): 46 s to 12 min each on 4 vCPUs (Intel Xeon), summing to 19 min.", "PBEsol+U search for the lowest filling of the orbitals (24 atoms, 4 k-points, spin-polarised, light settings): 21 min on 4 vCPUs (Intel Xeon).", "HSE06 single point with band energies, with its SCF unconverged (24 atoms, 12 k-points, bands at 11 k-points, spin-polarised): 10 min on 32 vCPUs (Intel Xeon).", "Together these used 283 vCPU-hours."]}}